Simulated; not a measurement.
{"formula": "Ti2Mo2C3", "space_group": "C2/m", "property": "optical response and colour of a metal", "method": {"name": "r²SCAN", "program": "dft", "known_error": "In our tests on 21 metals, its reflectance near 633 nm missed the measured one by 4 percentage points in the median, but by 19 to 28 in copper, TiN and AuAl₂, and in an earlier test by 38 in VN."}, "notes": ["The spectrum is that of independent particles, without local fields or spin–orbit coupling. The free electrons' damping isn't calculated, but taken as 0.1 eV. The transitions between bands are smeared by 0.1 eV, and their lifetimes, which would smooth peaks and dips, are left out.", "A reflectance is a flat surface's at normal incidence, and the colour is that of its mirror reflection in daylight. They and ε are means over polarisations. The film is free-standing and has that mean ε, and the sunlight is AM1.5G. The sphere is far smaller than the wavelength, and a value for a range is a mean over photon energy.", "The lowest plasmon is taken as the first energy at which ε₁ rises through zero with an ε₂ under 2, or under 5 if that zero is sharp. The strongest peak of energy loss can lie far higher. Over 8 eV ε₁ often grazes zero, so the plasmon can be many eV wide, and another zero could have counted. Its energy hasn't been tested against measurement."], "structure": {"cell": {"a": 10.071, "b": 3.045, "c": 5.271, "beta": 101.48}, "sites": [["Ti", "4i", 0.3749, 0, 0.1232], ["Mo", "4i", 0.1329, 0, 0.363], ["C", "2a", 0, 0, 0], ["C", "4i", 0.2501, 0, 0.7542]], "relaxed_in": "r²SCAN", "starting_structure": "a calculated one, made by putting other elements into a structure from the Materials Project or the Crystallography Open Database and relaxing it with the learned potential PET-OMat"}, "values": {"unscreened_plasma_energy_of_free_electrons_eV": 4.04, "least_unscreened_plasma_energy_over_polarisations_eV": 3.15, "polarisation_of_plasmon_and_onset": "in the direction in which the crystal conducts best", "lowest_plasmon_eV": 23.83, "interband_onset_eV": null, "reflectance_percent": {"450 nm": 49, "550 nm": 53, "633 nm": 53, "650 nm": 53}, "permittivity_at_633_nm": {"ε1": 5.4, "ε2": 24}, "interband_ε2": {"0.5 eV": 38, "0.75 eV": 27, "1 eV": 26, "1.25 eV": 28, "1.5 eV": 29, "2 eV": 23, "3 eV": 16, "5 eV": 11}, "colour_CIELAB": {"L*": 77, "a*": 0, "b*": 4, "C*": 4}, "sunlight_absorbed_by_an_opaque_piece_percent": 46, "daylight_through_a_10_nm_film_percent": 21, "width_of_hyperbolic_range_eV": 0.0, "absorption_of_a_small_sphere_in_water_um2_per_um3": {"400 to 700 nm": 12, "700 to 1350 nm": 4.4}, "mean_interband_ε2_from_800_to_2500_nm": 28}, "ground_state": {"method": "r²SCAN", "program": "dft", "energy_above_hull_meV_per_atom": 35, "magnetic_order": "none"}, "notes_on_the_results": {"notes": ["The free electrons' plasma energy is 4.04 eV (4.5 along b, 4.4 at 44° from c and 3.1 at 32° from a). The plasmon is given for light polarised in the direction in which the crystal conducts best. That polarisation's ε₁ first rises through zero at 0.76 eV, but with an ε₂ of 30 that is too damped to count as a plasmon. The lowest zero that is sharp, or has little loss, is the plasmon at 23.83 eV.", "For light polarised in the direction in which the crystal conducts best, the ε₂ of the transitions between bands is already over 1 at 0.3 eV, the lowest energy that is looked at, so no onset is given. A clear window, in which it stays under 1 just above the plasmon, is looked for only where the plasmon lies under 5 eV.", "At 633 nm, depending on the polarisation, the reflectance runs from 51 to 56%, a contrast of 5 points.", "The absorption of a small sphere of it in water has no strong, clear peak between 0.5 and 5 eV, but rises to 45 μm² per μm³ by 5 eV. The sphere's plasmon needs ε₁ near −3.5 and a small ε₂.", "From 3.79 eV to 4.65 eV, ε₁ is negative for one polarisation and positive for another, and that is the widest of several such stretches. But to count as hyperbolic it has to be larger in size than ε₂ in both, and no such range is 0.05 eV wide. Within that stretch it comes nearest at 4.36 eV, where ε is −2.0 + 15i at 47° from c and 1.8 + 14i at 36° from a."]}, "run_times": {"this_property": ["r²SCAN single point with independent-particle optics (7 atoms, 784 k-points, 47 empty bands): 13 min on 4 vCPUs (AMD EPYC)."]}}